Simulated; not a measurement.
{"formula": "NbAsTe", "space_group": "Immm", "property": "relaxed structure and formation energy", "method": {"name": "r²SCAN", "program": "dft", "known_error": "On compounds other than oxides and halides in our tests, it missed measured formation enthalpies by 0.06 eV per atom and volumes by 1.6% on average. Its competing phases and elements may have used any of our builds. Put on one zero, their energies agreed within 0.13 meV per atom in nine of ten, but about one magnetic run in fifty ended in another state."}, "notes": ["A learned potential took the relaxation's first steps, and DFT finished it. No distortion of lower symmetry was looked for, except any that an order of spins or orbitals brings, so the crystal may be unstable against one.", "The values with spin–orbit coupling rest on a further run, with no atom moved. All the others leave it out.", "The hull is built from a list of measured and predicted phases of these elements, in the same method. Most of those were relaxed by a learned potential and then loosely by DFT, which in a few left the potential's cell as it was.", "In our tests the cohesive energies of 22 transition metals missed by 0.4 eV per atom on average, and a compound carries its elements' errors in proportion.", "The states at the Fermi level are averaged over about 0.1 eV.", "Our list of phases has no other structure of this formula, so none was compared."], "values": {"formation_energy_eV_per_atom": -0.506, "energy_above_hull_meV_per_atom": 82, "cohesive_energy_eV_per_atom": 4.36, "band_gap_eV": 0.0, "states_at_fermi_level_per_eV_per_atom": 0.48, "unenhanced_sommerfeld_coefficient_mJ_per_K2_per_mol_of_atoms": 1.13, "density_g_per_cm3": 7.65, "volume_Å3_per_atom": 21.39, "magnetic_order": "none", "formation_energy_with_spin_orbit_eV_per_atom": -0.503, "band_gap_with_spin_orbit_eV": 0.0, "states_at_fermi_level_with_spin_orbit_per_eV_per_atom": 0.48, "dimensions_of_bonding": 3, "is_polar": false, "nearest_neighbours_Å": {"As–As": 2.64, "Nb–As": 2.7, "Nb–Te": 2.94}, "neighbours": {"Nb": "4 As at 2.70 Å, 4 Te (2 at 2.94 and 2 at 2.97 Å) and 1 Nb at 2.95 Å", "As": "2 As at 2.64 and 2.72 Å and 4 Nb at 2.70 Å", "Te": "4 Nb (2 at 2.94 and 2 at 2.97 Å) and 4 Te at 3.41 Å"}, "lowest_mixture_of_other_formulas": [{"formula": "Nb3AsTe6", "space_group": "Pnma", "share_of_atoms": 0.556, "formation_energy_eV_per_atom": -0.535, "structure_is_by_analogy": true}, {"formula": "NbAs2", "space_group": "C2/m", "share_of_atoms": 0.333, "formation_energy_eV_per_atom": -0.608, "structure_is_from": "the Materials Project"}, {"formula": "NbAs", "space_group": "I4_1md", "share_of_atoms": 0.111, "formation_energy_eV_per_atom": -0.792, "structure_is_from": "the Materials Project"}], "energy_above_that_mixture_meV_per_atom": 82}, "structure": {"cell": {"a": 3.677, "b": 5.361, "c": 13.018}, "sites": [["Nb", "4i", 0, 0, 0.3868], ["As", "4g", 0, 0.2533, 0], ["Te", "4j", 0.5, 0, 0.2106]], "relaxed_in": "r²SCAN", "before_relaxation": {"source": "a calculated one, made by putting other elements into a structure from the Materials Project or the Crystallography Open Database and relaxing it with the learned potential PET-OMat", "space_group": "Immm", "cell": {"a": 3.599, "b": 5.374, "c": 13.091}, "sites": [["Nb", "4i", 0, 0, 0.3843], ["As", "4g", 0, 0.2447, 0], ["Te", "4j", 0.5, 0, 0.2098]]}}, "notes_on_the_results": {"notes": ["Through its 4 As and 4 Te, Nb shares faces with 3 Nb, edges with 6 Nb, and corners with 2 Nb.", "The formation energy is relative to bcc Nb, black As (not its usual form) and trigonal Te.", "No lower state came from starting with parallel or opposed spins."]}, "run_times": {"relaxation_and_ground_state": ["r²SCAN single point, 9 runs: from 5 s (6 atoms, 240 k-points, light settings) to 25 s (12 atoms, 120 k-points, spin-polarised, light settings) on 4 vCPUs, summing to 1.9 min.", "r²SCAN single point, 3 runs (spin-polarised, light settings): from 6 s to 7 s (both of those: 6 atoms, 240 k-points) on 16 vCPUs, summing to 19 s.", "r²SCAN relaxation (6 atoms, 320 k-points, 6 steps): 10 s on 4 vCPUs (AMD EPYC 9R45).", "r²SCAN relaxation (6 atoms, 800 k-points, 6 steps): 4 s on one H100 GPU.", "r²SCAN single point with band energies (6 atoms, 432 k-points, bands at 307 k-points): 18 s on 4 vCPUs (AMD EPYC 9R45).", "r²SCAN single point with density of states (6 atoms, 243 k-points, 1,944-point k-mesh for the density of states): 11 s on 4 vCPUs (Intel Xeon 6975P-C).", "r²SCAN+SOC single point with density of states (6 atoms, 243 k-points, 1,944-point k-mesh for the density of states): 96 s on 4 vCPUs (Intel Xeon 6975P-C).", "Together these used 22 vCPU-minutes and 4 s of an H100."]}}